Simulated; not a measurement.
{"formula": "SnO2", "crystal": "SnO2", "space_group": "P4_2/mnm", "property": "how much a point defect lowers the lattice thermal conductivity", "of": {"defect": "H on O's site", "site": "4f (0.3058, 0.3058, 0)", "charge": 1, "unpaired_electrons": 0, "guest's_distance_from_that_site_in_r²SCAN_Å": 0.01, "masses_amu": {"H": 1.0, "O": 16.0}, "1e20_per_cm3_as_percent_of_the_atoms": 0.12}, "series": ["Defects on O's site in SnO2, at a charge of +1, as scatterers of heat", "H on O's site in SnO2, at each charge, as a scatterer of heat", "H on O's site in different crystals, at a charge of +1, as a scatterer of heat"], "method": {"programs": "VASP 6.6.1 for the forces, phono3py 4.13 for three-phonon scattering and the Boltzmann equation, FourPhonon 1.3 for four-phonon scattering, and our own scripts for the sum over the three lowest branches, isotope scattering (by Tamura's formula), relaxations, force constants and T-matrix", "steps": ["The defect's spin and starting structure were taken from a separate search of ours in VASP, among several structures. By that search's energies in r²SCAN, set against HSE06's band edges, this is its stable charge for Fermi levels from 0 to 2.83 eV above the valence-band top, in a gap of 2.85 eV.", "It was relaxed in r²SCAN in supercells of 72 and 192 sites, and from r²SCAN's structure in HSE06 and in PBEsol in 72, each at that method's own lattice constants, in a uniform background charge. Its distances and stretching constants are given for the large supercell in r²SCAN, and for the small one in the other two.", "In each of those, force constants were calculated for the guest and its first neighbours, and for any far-moved or spin-bearing atoms and their neighbours, by moves of ±0.02 Å, with symmetry used for equivalent atoms. In r²SCAN's small supercell that was done for the nearest 17 atoms, out to about the second neighbours, and every method takes the outer ones' part from there. HSE06 and PBEsol take the change from the small supercell to the large one from r²SCAN. Further out, to about 9 Å, the change in the force constants comes from the defect's strain and the pure crystal's third-order constants.", "Each phonon's rate of scattering is the T-matrix's, which holds to all orders for one defect in an endless crystal (after Mingo and others, 2010). It's averaged over the defect's orientations, multiplied by the concentration, and added to the phonon's other rates. A rate that is given for a frequency is a weighted mean over the phonons within about 12% of it, each scaled to it as the fourth power (or within about 20% and as the square, for the pure crystal's). So near a sharp resonance it can be far from the rate at that very frequency. Mass and bonds interfere, so their separate parts don't add up to the whole. A resonance here is a frequency at which one scattering channel's phase shift rises through an odd multiple of π/2, where that channel scatters as strongly as it can. It may be sharp or very broad, and is counted only if the shift goes on by at least 0.1π before it falls back. The shifts are found with the crystal's spectrum smoothed over about 0.2% of its highest frequency, so a resonance that needs a sharper feature of that spectrum, such as a flat band's edge, isn't counted. In 200 tests on coarser grids of frequencies and wavevectors, 96% gave the same result within 3%. In the others the lowest resonance moved by up to 60%, or was found on only one grid.", "The pure crystal was relaxed in each method, at 0 K and with no thermal expansion. HSE06's was relaxed in r²SCAN with the hybrid's change in the forces and stress added, as found in a supercell of 72 atoms.", "Its harmonic force constants come from moving each atom by ±0.02 Å, in r²SCAN in a supercell of 192 atoms. HSE06's and PBEsol's are those, plus the method's own difference from r²SCAN in 72 atoms. Each supercell has one k-point, away from Γ, and a cutoff of 420 eV. The dipoles' long-range part has VASP's Born charges in PBEsol, and the electronic permittivity in r²SCAN from our DFT code. It's multiplied by 1.06 in HSE06 and 0.89 in PBEsol, as fitted to their distant force constants.", "Its third- and fourth-order constants were fitted to the forces in small, randomly shaken supercells, in r²SCAN and in PBEsol. HSE06 has no fit of its own. It takes r²SCAN's, with the third order multiplied by 1.00, the ratio of the two methods' cubic forces in one shaken supercell.", "The conductivity is the lattice's alone, with three-phonon, four-phonon and natural isotope scattering, and is a mean over directions unless one is named. Relaxation times were summed over a mesh of 7,225 wavevectors, except in the three lowest branches, which our own script summed over 6,000 distinct ones that crowd towards Γ. There the three- and four-phonon rates are interpolated, with the three-phonon ones near Γ calculated on meshes two and four times as fine. For longer waves than were calculated, both are taken to fall as the square of the frequency. What the full solution of the Boltzmann equation adds to the relaxation times' result was taken from a mesh of 1,053 wavevectors, and the tunnelling between branches was added."], "known_error": "This method missed our pass mark against measurements at 300 K. For 11 impurities that give few free carriers, r²SCAN's added thermal resistivity is typically off by a factor of 1.6, either way, where the mark was 1.5. The worst three are off by 2.5 to 3, and the conductivity itself typically by 22%. Of 21 pairs of their samples that differ clearly, 15 are in the right order. A twelfth impurity gave no result. No oxide is in that check. It's much worse for dopants that give free carriers. For five in Si, 3C-SiC and GaN, the measured added resistivity is typically four times r²SCAN's, and can be far more, probably because the carriers' own scattering is left out. So these values aren't those of a crystal with that many free carriers. The change in the force constants is cut off beyond the nearest atoms, in every method alike. Against r²SCAN's own forces for a frozen sound wave, on ten dopants, that put the bonds' part of the scattering off by about 10% in the middle of the acoustic band, and by a typical factor of 1.5 (2.7 at worst) at the lowest frequencies tested, either way. Against published calculations of 12 defects, r²SCAN's added resistivity is within 40% for nine. For three shallow dopants it's about two to four times smaller than theirs, which we haven't explained."}, "results": {"r²SCAN": {"mean_conductivity_at_300_K_without_free_carriers_W_per_m_K": {"pure": 47.4, "1e17 per cm³": 47.4, "1e18 per cm³": 47.0, "1e19 per cm³": 43.9, "1e20 per cm³": 31.4, "1e21 per cm³": 13.2}, "defects_per_cm3_that_lower_it_by": {"a tenth": 1.5e+19, "half": 2.5e+20}, "with_1e20_defects_per_cm3": {"fall_at_300_K_percent": 34, "added_thermal_resistivity_at_300_K_m_K_per_kW": 11, "conductivity_at_300_K_with_part_of_the_scattering_W_per_m_K": {"the change of mass alone": 47.0, "the change of the bonds alone": 30.5}, "other_conductivities_W_per_m_K": {"across c, at 300 K": {"pure": 41.5, "with_defects": 27.4}, "along c, at 300 K": {"pure": 59.2, "with_defects": 39.3}, "at 200 K": {"pure": 80.8, "with_defects": 44.7}, "at 400 K": {"pure": 33.2, "with_defects": 24.1}, "at 600 K": {"pure": 20.8, "with_defects": 16.6}, "with boundaries that limit free paths to 20 nm, at 300 K": {"pure": 12.1, "with_defects": 10.4}, "with boundaries that limit free paths to 100 nm, at 300 K": {"pure": 23.9, "with_defects": 17.5}, "with boundaries that limit free paths to 1000 nm, at 300 K": {"pure": 37.8, "with_defects": 24.4}}, "below_which_half_of_the_heat_is_carried_by_relaxation_times_at_300_K": {"frequency_THz": {"pure": 3.1}, "free_path_nm": {"pure": 80}}, "mean_scattering_rates_of_phonons_at_300_K_per_ns": {"1.5 THz": {"by_the_defects": 12, "by_their_mass_alone": 0.011, "by_their_bonds_alone": 16, "in_the_pure_crystal": 15}, "2 THz": {"by_the_defects": 140, "by_their_mass_alone": 0.031, "by_their_bonds_alone": 150, "in_the_pure_crystal": 26}, "3 THz": {"by_the_defects": 68, "by_their_mass_alone": 0.13, "by_their_bonds_alone": 66, "in_the_pure_crystal": 52}, "4 THz": {"by_the_defects": 40, "by_their_mass_alone": 0.5, "by_their_bonds_alone": 42, "in_the_pure_crystal": 90}, "6 THz": {"by_the_defects": 39, "by_their_mass_alone": 4.1, "by_their_bonds_alone": 70, "in_the_pure_crystal": 170}, "8 THz": {"by_the_defects": 50, "by_their_mass_alone": 14, "by_their_bonds_alone": 49, "in_the_pure_crystal": 230}}}, "lowest_resonance": {"frequency_THz": 2.1}, "the_guest's_neighbours": [{"to": "2 Sn", "distance_Å": 2.14, "stretching_constant_eV_per_Å2": -0.7}, {"to": "1 Sn", "distance_Å": 2.16, "stretching_constant_eV_per_Å2": -0.9}, {"to": "1 O", "distance_Å": 2.56, "stretching_constant_eV_per_Å2": 2.4}], "O's_neighbours_in_the_pure_crystal": [{"to": "3 Sn", "distance_Å": 2.07, "stretching_constant_eV_per_Å2": 7.8}, {"to": "1 O", "distance_Å": 2.62, "stretching_constant_eV_per_Å2": 4.7}], "principal_stiffnesses_against_moving_that_atom_alone_eV_per_Å2": {"H": [2.3, 2.4, 4.1], "O in the pure crystal": [4.5, 16.4, 24.6]}}, "HSE06": {"mean_conductivity_at_300_K_without_free_carriers_W_per_m_K": {"pure": 47.9, "1e17 per cm³": 47.9, "1e18 per cm³": 47.5, "1e19 per cm³": 44.2, "1e20 per cm³": 31.3, "1e21 per cm³": 13.1}, "defects_per_cm3_that_lower_it_by": {"a tenth": 1.4e+19, "half": 2.4e+20}, "with_1e20_defects_per_cm3": {"fall_at_300_K_percent": 35, "added_thermal_resistivity_at_300_K_m_K_per_kW": 11, "conductivity_at_300_K_with_part_of_the_scattering_W_per_m_K": {"the change of mass alone": 47.5, "the change of the bonds alone": 30.5}, "other_conductivities_W_per_m_K": {"across c, at 300 K": {"pure": 41.7, "with_defects": 27.1}, "along c, at 300 K": {"pure": 60.4, "with_defects": 39.8}, "at 200 K": {"pure": 82.1, "with_defects": 44.5}, "at 400 K": {"pure": 33.6, "with_defects": 24.2}, "at 600 K": {"pure": 21.0, "with_defects": 16.7}, "with boundaries that limit free paths to 20 nm, at 300 K": {"pure": 12.4, "with_defects": 10.6}, "with boundaries that limit free paths to 100 nm, at 300 K": {"pure": 24.1, "with_defects": 17.7}, "with boundaries that limit free paths to 1000 nm, at 300 K": {"pure": 38.1, "with_defects": 24.4}}, "below_which_half_of_the_heat_is_carried_by_relaxation_times_at_300_K": {"frequency_THz": {"pure": 3.1}, "free_path_nm": {"pure": 83}}, "mean_scattering_rates_of_phonons_at_300_K_per_ns": {"1.5 THz": {"by_the_defects": 15, "by_their_mass_alone": 0.01, "by_their_bonds_alone": 19, "in_the_pure_crystal": 14}, "2 THz": {"by_the_defects": 160, "by_their_mass_alone": 0.03, "by_their_bonds_alone": 150, "in_the_pure_crystal": 25}, "3 THz": {"by_the_defects": 71, "by_their_mass_alone": 0.11, "by_their_bonds_alone": 68, "in_the_pure_crystal": 51}, "4 THz": {"by_the_defects": 41, "by_their_mass_alone": 0.38, "by_their_bonds_alone": 42, "in_the_pure_crystal": 90}, "6 THz": {"by_the_defects": 40, "by_their_mass_alone": 3.9, "by_their_bonds_alone": 75, "in_the_pure_crystal": 170}, "8 THz": {"by_the_defects": 52, "by_their_mass_alone": 12, "by_their_bonds_alone": 48, "in_the_pure_crystal": 220}}}, "lowest_resonance": {"frequency_THz": 2.0}, "the_guest's_neighbours": [{"to": "2 Sn", "distance_Å": 2.11, "stretching_constant_eV_per_Å2": -0.6}, {"to": "1 Sn", "distance_Å": 2.2, "stretching_constant_eV_per_Å2": -1.2}, {"to": "1 O", "distance_Å": 2.53, "stretching_constant_eV_per_Å2": 2.6}], "O's_neighbours_in_the_pure_crystal": [{"to": "3 Sn", "distance_Å": 2.06, "stretching_constant_eV_per_Å2": 7.6}, {"to": "1 O", "distance_Å": 2.61, "stretching_constant_eV_per_Å2": 5.0}], "principal_stiffnesses_against_moving_that_atom_alone_eV_per_Å2": {"H": [2.2, 2.5, 4.3], "O in the pure crystal": [4.9, 16.7, 24.6]}}, "PBEsol": {"mean_conductivity_at_300_K_without_free_carriers_W_per_m_K": {"pure": 38.6, "1e17 per cm³": 38.6, "1e18 per cm³": 38.3, "1e19 per cm³": 36.2, "1e20 per cm³": 26.7, "1e21 per cm³": 11.6}, "defects_per_cm3_that_lower_it_by": {"a tenth": 1.8e+19, "half": 2.9e+20}, "with_1e20_defects_per_cm3": {"fall_at_300_K_percent": 31, "added_thermal_resistivity_at_300_K_m_K_per_kW": 12, "conductivity_at_300_K_with_part_of_the_scattering_W_per_m_K": {"the change of mass alone": 38.3, "the change of the bonds alone": 25.9}, "other_conductivities_W_per_m_K": {"across c, at 300 K": {"pure": 33.7, "with_defects": 23.4}, "along c, at 300 K": {"pure": 48.3, "with_defects": 33.3}, "at 200 K": {"pure": 65.4, "with_defects": 38.3}, "at 400 K": {"pure": 27.1, "with_defects": 20.4}, "at 600 K": {"pure": 16.9, "with_defects": 13.9}, "with boundaries that limit free paths to 20 nm, at 300 K": {"pure": 10.9, "with_defects": 9.4}, "with boundaries that limit free paths to 100 nm, at 300 K": {"pure": 20.7, "with_defects": 15.5}, "with boundaries that limit free paths to 1000 nm, at 300 K": {"pure": 31.4, "with_defects": 21.2}}, "below_which_half_of_the_heat_is_carried_by_relaxation_times_at_300_K": {"frequency_THz": {"pure": 3.0}, "free_path_nm": {"pure": 68}}, "mean_scattering_rates_of_phonons_at_300_K_per_ns": {"1.5 THz": {"by_the_defects": 19, "by_their_mass_alone": 0.012, "by_their_bonds_alone": 27, "in_the_pure_crystal": 19}, "2 THz": {"by_the_defects": 130, "by_their_mass_alone": 0.036, "by_their_bonds_alone": 110, "in_the_pure_crystal": 33}, "3 THz": {"by_the_defects": 49, "by_their_mass_alone": 0.21, "by_their_bonds_alone": 48, "in_the_pure_crystal": 65}, "4 THz": {"by_the_defects": 40, "by_their_mass_alone": 0.86, "by_their_bonds_alone": 44, "in_the_pure_crystal": 110}, "6 THz": {"by_the_defects": 40, "by_their_mass_alone": 4.1, "by_their_bonds_alone": 56, "in_the_pure_crystal": 170}, "8 THz": {"by_the_defects": 43, "by_their_mass_alone": 20, "by_their_bonds_alone": 49, "in_the_pure_crystal": 310}}}, "lowest_resonance": {"frequency_THz": 1.9}, "the_guest's_neighbours": [{"to": "2 Sn", "distance_Å": 2.13, "stretching_constant_eV_per_Å2": -0.4}, {"to": "1 Sn", "distance_Å": 2.18, "stretching_constant_eV_per_Å2": -0.8}, {"to": "1 O", "distance_Å": 2.55, "stretching_constant_eV_per_Å2": 2.2}], "O's_neighbours_in_the_pure_crystal": [{"to": "3 Sn", "distance_Å": 2.07, "stretching_constant_eV_per_Å2": 7.3}, {"to": "1 O", "distance_Å": 2.61, "stretching_constant_eV_per_Å2": 4.4}], "principal_stiffnesses_against_moving_that_atom_alone_eV_per_Å2": {"H": [1.9, 2.1, 3.8], "O in the pure crystal": [3.7, 15.3, 22.7]}}}, "agreement": "At 300 K, 1e20 of these defects per cm³ lower the mean conductivity by 34% in r²SCAN, 35% in HSE06 and 31% in PBEsol. So the methods agree closely on the added resistivity, whose largest value is 1.07 times the smallest. Beside that of the O that it replaces, the guest's mean stiffness is 81% lower in r²SCAN, 80% lower in HSE06 and 81% lower in PBEsol. In every method the change of the bonds alone scatters more than that of mass. The lowest resonance is at 2.1 THz in r²SCAN, 2.0 THz in HSE06 and 1.9 THz in PBEsol.", "structure": {"host": {"cell_in_Å": {"r²SCAN": {"a": 4.765, "c": 3.207}, "HSE06": {"a": 4.756, "c": 3.194}, "PBEsol": {"a": 4.772, "c": 3.216}}, "sites_in_r²SCAN": [["Sn", "2a", 0.0, 0.0, 0.0], ["O", "4f", 0.3058, 0.3058, 0.0]], "starting_structure": "a measured one from the Crystallography Open Database"}, "the_guest's_place_in_r²SCAN_as_fractions_of_the_cell": [0.308, 0.308, 0.0], "nearby_atoms_in_r²SCAN_in_Å_from_the_guest_with_x_along_a_and_y_in_the_plane_of_a_and_b": [["H", 0.0, 0.0, 0.0], ["Sn", 0.95, 0.95, 1.65], ["Sn", 0.95, 0.95, -1.66], ["Sn", -1.53, -1.53, 0.0], ["O", 1.81, 1.81, 0.0], ["O", -0.55, 2.33, 1.58], ["O", 2.33, -0.55, 1.58], ["O", -0.51, -2.34, 1.58], ["O", -2.34, -0.51, 1.58], ["O", -0.51, -2.34, -1.58], ["O", -0.55, 2.33, -1.59], ["O", 2.33, -0.55, -1.59], ["O", -2.34, -0.51, -1.58], ["O", 0.0, 0.0, 3.2], ["O", 0.0, 0.0, -3.21], ["O", 1.85, -2.92, 0.0], ["O", -2.92, 1.85, 0.0]]}, "notes": {"on all the methods": ["These values are for this defect alone, spread at random, with no clusters or precipitates. The higher concentrations may be far more than the crystal can dissolve.", "A charged defect comes with free carriers or with other defects that balance its charge, and their own scattering is left out, as is any heat that carriers conduct. For a shallow dopant, the free carriers can scatter more than the dopant does.", "The charge's pull on the ions is included only within the supercell. In 16 tests in r²SCAN, carrying it on to 11 Å by Coulomb's law typically raised the added resistivity by about 10% (from −4 to +21%), so it's probably a little low here, unless other charges screen that pull. The rates at the lowest frequencies typically rose by half, and at most nearly threefold, while some others fell. In 56 more tests it moved the lowest resonance by over 10% in about a tenth, and at most by a factor of two.", "Spin–orbit coupling is left out.", "In r²SCAN, the added resistivity at 1e20 per cm³ changes by 2.1% without the finest mesh of wavevectors, by relaxation times, and by 2.1% if the second neighbours' own force constants come from the strain alone.", "The pure crystal's own force constants and scattering rates were calculated once beforehand, in 563 core-hours, which the runs below leave out.", "VASP prints its BRMIX warning once in a charged cell's first, rough run, since that starts from neutral atoms' density. That one is harmless."], "on r²SCAN": ["One distortion of the atoms around the defect is nearly unstable, with 5% of its stiffness in the pure crystal. Small errors in the force constants then matter much, so these values are rough."], "on PBEsol": ["One distortion of the atoms around the defect is nearly unstable, with 5% of its stiffness in the pure crystal. Small errors in the force constants then matter much, so these values are rough."]}, "run_times": ["r²SCAN relaxation in VASP (72 atoms): 508 s on 16 vCPUs (AMD EPYC).", "r²SCAN force constants in VASP, 2 runs (72 atoms): 1,431 to 1,785 s each on 16 vCPUs (AMD EPYC).", "the change in the force constants, and the supercell's stability, 4 runs: 1 to 2 s each on 4 vCPUs (AMD EPYC, Intel Xeon).", "r²SCAN relaxation in VASP (192 atoms): 2,478 s on 32 vCPUs (AMD EPYC).", "r²SCAN force constants in VASP, 4 runs (192 atoms): 2,725 to 5,765 s each on 32 vCPUs (AMD EPYC, Intel Xeon).", "the T-matrix, and the Boltzmann equation in phono3py, 3 runs: 197 to 361 s each on 16 vCPUs (AMD EPYC, Intel Xeon).", "the scattering's phase shifts, for any resonances, 3 runs: 79 to 82 s each on 16 vCPUs (AMD EPYC).", "HSE06 relaxation in VASP (72 atoms): 996 s on 32 vCPUs (AMD EPYC).", "HSE06 force constants in VASP, 4 runs (72 atoms): 1,238 to 1,603 s each on 32 vCPUs (AMD EPYC, Intel Xeon).", "PBEsol relaxation in VASP (72 atoms): 334 s on 16 vCPUs (AMD EPYC).", "PBEsol force constants in VASP (72 atoms): 1,123 s on 16 vCPUs (AMD EPYC)."]}